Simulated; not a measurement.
{"formula": "SO3", "space_group": "P2_1/c", "property": "pair of antisites", "of": {"defect": "O and S on each other's sites", "ends_as": "another defect, in which an exchanged atom lies far from the site that it was given", "charge": 0}, "method": {"name": "r²SCAN+rVV10 supercell, relaxed in a fixed cell", "program": "dft", "known_error": "It wasn't checked against measurement; in seven tests a larger cell changed it by up to 0.34 eV, and may change it by more where the two atoms aren't neighbours or leave their sites."}, "notes": ["Two nearby atoms of unlike elements, from among O and S, were exchanged in a supercell of 96 atoms that repeats every 10.1 Å, and all atoms were relaxed in the fixed cell.", "Only the neutral defect was calculated, though in a crystal with a gap a charged one may cost less.", "An element's sites are numbered in the order in which the structure lists them.", "The remaining notes are on the crystal's structure and ground state.", "The gap in r²SCAN+rVV10 is typically 20 to 30% too narrow, by our tests."], "caution": "Some of these results are doubtful; see the notes after them.", "values": {"energy_to_exchange_two_nearby_atoms_eV": 6.7}, "structure": {"cell": {"a": 6.062, "b": 4.03, "c": 8.849, "beta": 109.94}, "sites": [["S", "4e", 0.1807, 0.0239, 0.295], ["O", "4e", 0.0029, 0.2269, 0.6645], ["O", "4e", 0.2868, 0.196, 0.4403], ["O", "4e", 0.2977, 0.6473, 0.7059]], "relaxed_in": "r²SCAN+rVV10", "starting_structure": "a measured one from the Crystallography Open Database"}, "ground_state": {"method": "r²SCAN+rVV10", "program": "dft", "energy_above_hull_meV_per_atom": 0, "magnetic_order": "none"}, "notes_on_the_results": {"notes": ["The cheapest pair that stays exchanged is O2–S (1.41 Å), whose exchange takes 6.70 eV.", "The exchanged S ends 0.8 Å and the exchanged O ends 0.7 Å from the site that it was given, so the energy is that of what the swap turns into, and not of a plain pair of antisites. The distances that shorten by 0.4 Å or more, to under 3.6 Å, are 1 O–S from 2.87 to 1.58 Å, 1 S–S from 3.55 to 2.93 Å, 1 O–S from 3.40 to 2.55 Å, 1 S–S from 4.31 to 3.46 Å, 1 O–S from 3.55 to 3.06 Å, 1 O–O from 2.95 to 2.48 Å and 16 more, which may include new bonds. Besides, 5 O and 2 S move by 0.7 to 1.3 Å.", "The crystal's gap in r²SCAN+rVV10 is 6.12 eV, and the swap leaves 16.0 electrons in it, about 0.8 eV above the valence band (from 0.3 to 1.2 eV in this cell), and 2.0 electrons in it, about 1.9 eV above the valence band, and 1.0 empty states in it, about 2.3 eV above the valence band, and 1.0 empty states in it, about 3.0 eV above the valence band, and 2.0 empty states in it, about 5.4 eV above the valence band. Further empty levels lie down to about 0.2 eV under the conduction band, and further filled levels lie up to about 0.3 eV above the valence band.", "A learned potential (PET-OMat) gave DFT its first guesses, and looked for other minima only for other pairs. Also relaxed: O3–S (3.19 Å) from a pushed guess, 1.10 eV higher; O3–S (3.19 Å) from its first guess, 1.13 eV higher; O3–S (3.56 Å), 1.47 eV higher. O3–S (1.41 Å) doesn't count, since on relaxing one of the two atoms goes back to its own site. Further pairs were relaxed only with that potential, which puts O1–S (1.63 Å) and O3–S (3.43 Å) higher, though it can misrank them. The relaxation kept any symmetry that the pair has, which may be all that stops its atoms from going back.", "The remaining notes are on the crystal's structure and ground state.", "Its volume ends 8% smaller than in the measured structure from which it began. The calculation leaves out thermal and zero-point expansion."]}, "run_times": {"this_property": ["The learned potential PET-OMat, relaxations of a supercell with an antisite pair, 2 runs (96 atoms, 3 defect positions): 3.5 to 4.6 min each on 16 vCPUs (AMD EPYC).", "r²SCAN+rVV10 relaxation in a fixed cell, 8 runs (96 atoms, 8 k-points): from 51 s (8 steps) to 2.3 min (spin-polarised, 10 steps) on 16 vCPUs (AMD EPYC), summing to 11 min.", "r²SCAN+rVV10 single point, 13 runs (96 atoms): from 34 s (8 k-points, spin-polarised) to 1.8 min (18 k-points, spin-polarised) on 16 vCPUs (AMD EPYC), summing to 12 min.", "r²SCAN+rVV10 single point, 2 runs (16 atoms): 9 s (48 k-points) and 11 s (108 k-points) on 4 vCPUs (AMD EPYC).", "Together these used 8.3 vCPU-hours.", "Its runs, timed or not, include those on the perfect crystal."]}}